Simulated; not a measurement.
{"formula": "Ce2Ni5Zn2", "space_group": "R-3m", "property": "magnetic ground state among collinear orders", "method": {"name": "r²SCAN", "program": "dft", "known_error": "On compounds of Ce, Yb and the actinides in our tests, it told rightly whether a magnet has a net moment or is an antiferromagnet in 29 of 41, and gave moments to 30 of 43 that have no magnetic order. Its competing phases and elements may have used any of our builds. Put on one zero, their energies agreed within 0.13 meV per atom in nine of ten, but about one magnetic run in fifty ended in another state."}, "notes": ["The moments are spins alone, and a site's is that within a sphere whose radius is about 0.4 of its atom's shortest bond.", "A label such as Ce1 counts that element's sites, in the structure's order.", "The polarisation is averaged over about 0.1 eV.", "r²SCAN leaves the 4f electron of trivalent Ce at the Fermi level, which can make an insulator a metal. A partly filled 4f shell has several states in r²SCAN, and a calculation can end in one that is up to 0.1 eV per atom above the lowest.", "r²SCAN can give a metal moments that are too large, or that the real one lacks, and can choose the wrong order.", "The moment on Ce is the spin alone, without the orbital moment, which opposes the spin and is usually larger."], "caution": "Some of these results are doubtful; see the notes after them.", "structure": {"cell": {"a": 5.01, "c": 36.908}, "sites": [["Ce", "6c", 0, 0, 0.3548], ["Ce", "6c", 0, 0, 0.4432], ["Ni", "6c", 0, 0, 0.1106], ["Ni", "6c", 0, 0, 0.2231], ["Ni", "18h", 0.1658, 0.8342, 0.723], ["Zn", "3a", 0, 0, 0], ["Zn", "9d", 0.5, 0, 0.5]], "relaxed_in": "r²SCAN", "starting_structure": "a measured one from the Crystallography Open Database"}, "values": {"magnetic_order": "ferromagnetic", "kind_of_order_is_decided_in_this_method": false, "net_moment_μB_per_formula_unit": 1.06, "magnetisation_T": 0.093, "site_moments_μB": {"Ce1": 0.39, "Ce2": 0.62, "Ni1": -0.08, "Ni2": -0.06, "Ni3": -0.03}, "spin_polarisation_at_fermi_level_percent": 47, "list_of_orders": [{"order": "spins opposed in half of the Ce1–Ce2 pairs at 3.27 Å, none of the Ce1–Ce1 pairs at 3.30 Å, none of the Ce2–Ce2 pairs at 4.19 Å and 2/3 at 5.00 Å", "energy_meV_per_magnetic_atom": -4.5}, {"order": "spins opposed in none of the Ce2–Ce2 pairs at 4.19 Å and 2/3 at 5.00 Å (0.6 μB on only half of the Ce)", "energy_meV_per_magnetic_atom": -3.8}, {"order": "spins opposed in half of the Ce1–Ce2 pairs at 3.27 Å, none of the Ce1–Ce1 pairs at 3.30 Å, all of the Ce2–Ce2 pairs at 4.19 Å and 2/3 at 5.00 Å", "energy_meV_per_magnetic_atom": -2.7}, {"order": "parallel spins", "energy_meV_per_magnetic_atom": 0}]}, "ground_state": {"method": "r²SCAN", "program": "dft", "energy_above_hull_meV_per_atom": 42}, "notes_on_the_results": {"notes": ["By their coarse meshes of k-points, the list's energies can be several meV off.", "The magnetic order is undecided, since the lowest states are too close to rank with confidence. One of them has opposed spins and no net moment, and the values are for another.", "This is the lowest state found from 19 collinear starts. The list's distances and energies, per Ce, are from rougher runs with fewer k-points, on the structure to which parallel spins first relaxed. With the two compared states relaxed and with the full k-points, the best other state (spins opposed in none of the Ce1–Ce2 pairs at 3.27 Å, all of Ce1–Ce1 at 3.30 Å, all of Ce2–Ce2 at 4.19 Å and none at 5.00 Å) lies 1.2 meV per Ce higher. The list leaves out further states, from −2.3 up.", "Parallel spins gain 6.5 meV per Ce by a distortion that changes the crystal's symmetry, to which an opposed order led, and the comparison allows for that. Much of that gain may come from another filling of the f orbitals, and not from the atoms' moves."]}}